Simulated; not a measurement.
{"formula": "PdPtIn", "space_group": "C2/m", "property": "Bader charges", "method": {"name": "r²SCAN, with Bader's analysis of the density", "program": "our DFT code", "known_error": "In our tests on over 100 crystals, our DFT code's and VASP's mean charges of an element differed by 0.01 e in the median, and by about 0.3 e at most, in perchlorates, where our DFT code's match a calculation with all the electrons."}, "notes": ["Sites are numbered by element in the order of the structure's list, and are given only where an element's atoms differ by 0.05 e or more.", "A Bader charge is not an oxidation state: in a salt it's usually smaller, and in an alloy it also counts how the atoms share the space.", "Our own script averages the atoms' charges, and gives any maximum of the density on a bond between two like atoms of a non-metal or metalloid to those atoms.", "Electrons between the atoms, as in an electride, count as an atom's unless the density has a maximum there.", "The values leave out spin–orbit coupling."], "structure": {"cell": {"a": 8.756, "b": 4.131, "c": 5.67, "beta": 103.78}, "sites": [["Pd", "4i", 0.3281, 0, 0.1845], ["Pt", "2a", 0, 0, 0], ["Pt", "2c", 0, 0, 0.5], ["In", "4i", 0.346, 0, 0.6973]], "relaxed_in": "r²SCAN", "starting_structure": "a calculated one from the Alexandria database"}, "values": {"mean_charges_e": {"Pd": -0.28, "Pt": -0.62, "In": 0.89}, "charges_of_unlike_sites_e": {"Pt1": -0.56, "Pt2": -0.67}, "mean_basin_volumes_Å3": {"Pd": 16.4, "Pt": 19.0, "In": 14.4}}, "ground_state": {"method": "r²SCAN", "program": "our DFT code", "energy_above_hull_meV_per_atom": 23, "magnetic_order": "none"}, "run_times": {"this_property": ["Our DFT code, r²SCAN single point with Bader charges (6 atoms, 972 k-points): 40 s on 4 vCPUs (AMD EPYC)."]}}